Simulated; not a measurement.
{"formula": "YbPuSi2O7", "space_group": "C2", "property": "magnetic ground state among collinear orders", "method": {"name": "r²SCAN+U (U = 1 eV on Pu)", "program": "dft", "known_error": "Our tests don't give its error for the magnetic order of a compound of Np or Pu, and it can choose the wrong order, or give one to a crystal that really has none."}, "notes": ["The moments are spins alone, and a site's is that within a sphere whose radius is about 0.4 of its atom's shortest bond.", "The values with spin–orbit coupling rest on a further run, with no atom moved and the spins started along c. All the others leave it out. A small change in an actinide's spin doesn't show that the coupling matters little.", "r²SCAN binds trivalent Yb too weakly, by about 0.6 eV for each Yb atom beyond its usual error, and divalent YbCl₂ by 0.4, in our tests against measurement. It also puts Yb's filled 4f levels too high, which narrows the gap of a compound of divalent Yb or closes it.", "The moments on plutonium are the spins alone, without the orbital moment, which opposes the spin and is usually as large or larger. The real moments on plutonium, and their order, may be quite different, or they may vanish. With five 5f electrons plutonium's real moment is about 1 μB at most, and with six it is zero, so a larger spin here doesn't mean a larger real moment.", "Beside the open 4f shell of trivalent Ce, Eu or Yb, the gap in r²SCAN+U usually opens at the 4f levels, and was 4 to 8 times too narrow in our tests on five oxides."], "caution": "Some of these results are doubtful; see the notes after them.", "values": {"magnetic_order": "antiferromagnetic", "kind_of_order_is_decided_in_this_method": true, "net_moment_μB_per_formula_unit": 0.0, "site_moments_μB": {"Yb": [0.72, -0.72], "Pu": [4.18, -4.18]}, "with_spin_orbit": {"sizes_of_spin_moments_μB": {"Yb": 0.6, "Pu": 4.01}}, "without_it_on_the_same_k_points": {"sizes_of_spin_moments_μB": {"Yb": 0.72, "Pu": 4.18}}, "list_of_orders": [{"order": "the ground state's order (spins opposed in all of the Pu–Pu pairs at 4.73 Å, none at 5.70 Å and all of the Pu–Yb pairs at 3.53 Å)", "energy_meV_per_magnetic_atom": -6.7}, {"order": "spins opposed in all of the Pu–Pu pairs at 4.73 Å, half at 5.70 Å and all of the Pu–Yb pairs at 3.53 Å", "energy_meV_per_magnetic_atom": -6.4}, {"order": "spins opposed in none of the Pu–Pu pairs at 4.73 Å, all at 5.70 Å and none of the Pu–Yb pairs at 3.53 Å", "energy_meV_per_magnetic_atom": -2.2}, {"order": "parallel spins", "energy_meV_per_magnetic_atom": 0}, {"order": "Pu opposed to Yb (spins opposed in none of the Pu–Pu pairs at 4.73 Å, none at 5.70 Å and all of the Pu–Yb pairs at 3.53 Å)", "energy_meV_per_magnetic_atom": 25}]}, "structure": {"cell": {"a": 7.001, "b": 9.008, "c": 4.733, "beta": 100.89}, "sites": [["Yb", "2a", 0, 0, 0], ["Pu", "2a", 0, 0.6084, 0], ["Si", "4c", 0.2155, 0.3098, 0.4162], ["O", "2b", 0, 0.332, 0.5], ["O", "4c", 0.1282, 0.804, 0.2832], ["O", "4c", 0.2495, 0.4558, 0.2285], ["O", "4c", 0.2236, 0.1593, 0.2279]], "relaxed_in": "r²SCAN+U (U = 1 eV on Pu)", "starting_structure": "a calculated one from the Alexandria database"}, "ground_state": {"method": "r²SCAN+U", "program": "dft", "energy_above_hull_meV_per_atom": 0}, "notes_on_the_results": {"notes": ["By their coarse meshes of k-points, the list's energies can be several meV off.", "The crystal's relaxation moved far from the starting structure.", "Pu spins are opposed in all of the Pu–Pu pairs at 4.73 Å and in none at 5.70 Å. Yb spins are opposed in all of the Yb–Yb pairs at 4.73 Å and in none at 5.70 Å.", "This is the lowest state found from 12 collinear starts. The list's distances and energies, per Yb or Pu atom, are from rougher runs with fewer k-points, on the structure relaxed from parallel spins. With the full k-points, and relaxed only where that promised a gain, this state lies 6.4 meV per Yb or Pu atom below parallel spins. Relaxing this order promised next to no gain, so its structure is the one to which the parallel start relaxed. The list leaves out further states, from −0.5 up.", "The electrons with a U may settle in several states, and this is the lowest that a search found in this cell."]}}